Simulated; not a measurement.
{"material": "amorphous SiO₂/largely crystalline HfO₂ with an oxide layer of 75% Ga and 25% Sn", "family": "dipole layers between amorphous silica and largely crystalline hafnia", "design": {"dopant": "Ga", "codopant": "Sn", "share": 25}, "added_cations_1e14_per_cm2": {"Ga": 5.44, "Sn": 1.81}, "method": "Learned potentials made this structure. NEP89 quenched the two films, and PET-MAD relaxed them, and then, with every mass set to 25 u, melted the middle of the stack at 5000 K, held it at 3200 K for 4.5 ps, cooled it to 1400 K in 9 ps and then to 100 K, and relaxed it. r²SCAN at 500 eV (PAW, Γ point, dipole correction) then relaxed it for up to 12 steps, towards 0.12 eV/Å. Atoms tagged 0 stayed where the potentials put them, and those tagged 2 moved as one body. The undoped stacks' and crystalline oxides' values were calculated beforehand in the DFT code, with the same PAW files. A threshold shift is the vacuum step of a blank, which is the same stack with a layer of HfO₂, less this stack's.", "check_against_measurements": "This method missed its check: for six elements, differences between mean shifts were 0.32 V off, where 0.25 was allowed and predicting no change gives 0.44. That supports a large change's direction, and not its size. The other quantities are unchecked. No measured shift was compared for Ga. No measured shift was compared for Sn.", "limits": "There is no silicon channel, gate metal or fixed charge, and the layer was put at the interface by hand. The potentials have no explicit long-range electrostatics. PET-MAD's energies favour large dipoles more than r²SCAN's do, so it probably exaggerates differences between layers. The slab's free faces can set its gap. The melt's height is fixed by an assumed volume for each oxide, which the added thickness mostly repeats.", "note": "This is one small glass. Its step scatters from glass to glass by 0.6 to 1.2 V, depending on the layer, so only the mean of many is a prediction. A state's shares are as the DFT code divides it among the atoms, and another division would give other shares.", "zero_of_the_shifts": "The blank only adds HfO₂ to HfO₂, which should shift nothing, yet its vacuum step lies 0.26 ± 0.05 V from that of the stack with no layer, for an unknown cause. So the zero of these shifts is unsure by about that much, and those from the blank were mostly more negative than the measured ones.", "threshold_shift_of_all_cells_V": {"mean": 0.078, "standard_error": 0.067, "cells": 119, "mean_from_the_stack_with_no_layer": 0.344}, "r2SCAN": {"vacuum_step_hafnia_less_silica_eV": -0.967, "slab_gap_eV": 2.987, "highest_filled_state_shares": {"Si": 0.0, "O": 0.95, "Hf": 0.05, "Ga": 0.0, "Sn": 0.0}, "lowest_empty_state_shares": {"Si": 0.02, "O": 0.57, "Hf": 0.1, "Ga": 0.04, "Sn": 0.27}, "threshold_shift_V": -1.435, "largest_force_left_eV_per_angstrom": 0.207, "dopants": {"Ga": {"effective_coordination_number": 4.26, "oxygen_bond_angstrom": 1.885, "share_of_its_oxygens_on_Si": 0.36, "share_of_its_oxygens_on_Hf": 0.68}, "Sn": {"effective_coordination_number": 5.31, "oxygen_bond_angstrom": 2.052, "share_of_its_oxygens_on_Si": 0.18, "share_of_its_oxygens_on_Hf": 0.91}}, "Si_O_Si_bridges": 40, "oxygens_on_one_Si": 16, "O_O_bonds": 0}, "structure_from_the_learned_potentials": {"cell_angstrom": [10.5, 10.5, 29.0], "elements": "Si O O O O O Si Si Si O O Si O O O O Si O Si O O Si Si O O O Si O O Si O O Si Si O Si O Si O O Si Si Si O O O O O Si O O O O O O O O O Si O O O Si O Si O Si O O O Si O Hf Hf Hf O O O O O O O O O O O O Hf Hf Hf O O Hf Hf Hf O Hf Hf O Hf Hf O O O O O Hf O O O Hf Hf O Hf O O O Hf O Hf O O O O O O O O Hf O O O O O O Hf Hf Hf O Hf O O O O O Ga O O Ga O O Sn O O Ga Sn Ga Ga O O O O O O Ga", "tags": "111000101110100101011000000101000111100011001001010100101011011010010101222211222112211111121122212121211122111121112212211112222212212122211122111111111111111111111", "positions_angstrom": [[7.015, 3.988, 12.294], [9.118, 5.288, 10.046], [4.619, 9.733, 10.394], [1.648, 9.165, 5.804], [3.771, 7.743, 5.426], [7.476, 1.032, 6.067], [2.526, 4.187, 11.044], [8.667, 5.42, 8.48], [5.978, 2.957, 15.075], [0.431, 1.64, 12.506], [5.991, 3.936, 11.057], [5.131, 8.196, 6.213], [0.735, 9.632, 12.901], [7.151, 5.95, 8.36], [3.136, 3.356, 7.369], [5.709, 1.358, 15.423], [9.757, 3.975, 6.458], [8.42, 3.272, 11.995], [4.71, 3.02, 7.341], [3.578, 2.94, 11.088], [2.003, 4.372, 9.507], [0.182, 9.459, 6.42], [2.316, 7.725, 6.122], [6.136, 0.165, 8.089], [9.752, 8.157, 6.082], [8.655, 4.036, 7.646], [6.038, 0.501, 6.529], [3.212, 8.272, 12.289], [9.465, 2.635, 5.652], [2.666, 7.02, 11.392], [4.958, 1.707, 6.403], [1.26, 6.576, 5.703], [10.224, 6.617, 6.268], [3.612, 9.778, 11.695], [1.075, 4.028, 11.827], [5.102, 2.745, 10.47], [8.537, 0.22, 12.602], [5.891, 5.716, 7.371], [1.317, 1.88, 8.671], [0.708, 3.971, 7.175], [5.96, 10.472, 9.778], [8.079, 6.705, 13.205], [0.189, 0.71, 8.83], [9.818, 6.382, 7.839], [4.015, 0.077, 13.045], [0.458, 9.828, 7.996], [9.933, 0.17, 5.704], [5.877, 1.346, 10.689], [9.016, 1.282, 6.42], [3.362, 4.961, 17.824], [6.062, 6.858, 6.197], [10.409, 0.299, 10.377], [9.345, 1.273, 8.041], [4.539, 5.926, 8.263], [2.312, 0.076, 11.118], [2.402, 7.455, 7.732], [6.35, 3.11, 13.522], [9.585, 5.311, 5.53], [0.833, 0.257, 11.722], [3.355, 7.477, 10.025], [4.741, 8.423, 7.784], [7.57, 7.023, 14.722], [0.621, 9.543, 14.515], [5.104, 2.772, 8.886], [7.619, 9.509, 12.081], [5.697, 9.625, 5.707], [1.774, 3.389, 8.24], [1.064, 6.877, 11.431], [5.662, 4.224, 6.771], [6.502, 9.529, 16.266], [3.788, 7.325, 8.539], [7.208, 9.682, 10.495], [4.396, 4.57, 23.134], [7.896, 9.823, 23.152], [6.146, 1.906, 22.037], [7.896, 0.791, 21.76], [1.042, 7.861, 17.805], [9.27, 9.842, 19.419], [6.147, 8.528, 23.522], [4.397, 3.317, 21.549], [7.9, 8.572, 21.567], [3.02, 7.253, 19.943], [7.09, 5.565, 12.643], [6.144, 5.718, 23.567], [6.142, 0.472, 23.573], [7.92, 1.512, 17.644], [5.442, 2.415, 18.192], [9.862, 6.186, 18.147], [4.284, 9.076, 19.533], [0.447, 6.144, 14.682], [5.767, 4.714, 19.679], [4.396, 0.79, 21.752], [6.464, 7.488, 16.306], [0.932, 3.115, 19.255], [4.395, 9.824, 23.149], [0.895, 0.791, 21.753], [0.896, 4.572, 23.14], [7.752, 8.484, 19.468], [4.398, 8.57, 21.566], [5.194, 9.98, 14.507], [7.894, 4.57, 23.138], [1.674, 4.62, 14.289], [2.646, 0.474, 23.57], [0.657, 0.264, 18.104], [4.172, 0.167, 17.906], [8.566, 4.631, 18.149], [2.647, 7.16, 22.047], [9.642, 3.278, 23.513], [10.334, 2.586, 17.208], [0.69, 5.0, 18.914], [4.432, 6.038, 19.062], [0.765, 9.068, 19.41], [9.649, 8.531, 23.523], [6.665, 4.128, 18.104], [9.831, 2.132, 19.884], [0.129, 8.067, 14.864], [7.896, 6.046, 21.754], [9.645, 1.909, 22.041], [2.36, 2.609, 17.455], [9.647, 7.161, 22.048], [2.648, 5.719, 23.567], [2.522, 9.857, 19.767], [9.712, 2.949, 14.434], [5.889, 5.816, 17.294], [4.297, 7.887, 17.834], [2.647, 3.279, 23.505], [0.891, 3.318, 21.556], [9.647, 0.474, 23.574], [2.646, 1.907, 22.036], [7.895, 3.318, 21.552], [2.624, 2.217, 19.936], [9.646, 5.719, 23.568], [0.897, 6.043, 21.753], [9.587, 5.948, 13.1], [0.896, 8.569, 21.566], [1.117, 1.192, 16.356], [0.896, 9.825, 23.148], [6.146, 7.161, 22.046], [6.145, 3.276, 23.507], [2.859, 4.184, 16.053], [9.638, 7.343, 19.826], [5.97, 7.457, 19.888], [4.397, 6.043, 21.749], [2.646, 8.531, 23.52], [8.024, 7.541, 17.678], [9.379, 0.971, 18.546], [9.926, 5.348, 16.135], [7.23, 3.54, 15.985], [9.131, 3.565, 16.172], [10.302, 0.292, 15.121], [3.257, 5.508, 11.65], [6.181, 0.595, 17.497], [2.252, 6.326, 15.749], [2.022, 9.718, 15.506], [10.352, 5.498, 11.325], [2.778, 8.056, 16.504], [9.062, 1.89, 12.976], [1.006, 3.036, 13.627], [4.66, 3.81, 15.446], [6.39, 9.416, 13.143], [2.091, 2.305, 14.976], [4.514, 8.236, 15.284], [8.277, 8.012, 12.264], [6.315, 9.932, 19.201], [3.708, 1.869, 18.536]]}, "structure_after_r2SCAN": {"cell_angstrom": [10.5, 10.5, 29.0], "elements": "Si O O O O O Si Si Si O O Si O O O O Si O Si O O Si Si O O O Si O O Si O O Si Si O Si O Si O O Si Si Si O O O O O Si O O O O O O O O O Si O O O Si O Si O Si O O O Si O Hf Hf Hf O O O O O O O O O O O O Hf Hf Hf O O Hf Hf Hf O Hf Hf O Hf Hf O O O O O Hf O O O Hf Hf O Hf O O O Hf O Hf O O O O O O O O Hf O O O O O O Hf Hf Hf O Hf O O O O O Ga O O Ga O O Sn O O Ga Sn Ga Ga O O O O O O Ga", "tags": "111000101110100101011000000101000111100011001001010100101011011010010101222211222112211111121122212121211122111121112212211112222212212122211122111111111111111111111", "positions_angstrom": [[7.281, 4.089, 12.056], [9.188, 5.347, 10.022], [4.787, 9.629, 10.363], [1.648, 9.165, 5.804], [3.771, 7.743, 5.426], [7.476, 1.032, 6.067], [2.68, 4.191, 10.985], [8.667, 5.42, 8.48], [6.293, 3.115, 14.828], [0.652, 1.656, 12.376], [6.207, 3.928, 10.871], [5.131, 8.196, 6.213], [0.856, 9.634, 12.823], [7.151, 5.95, 8.36], [3.136, 3.356, 7.369], [6.023, 1.525, 15.191], [9.757, 3.975, 6.458], [8.748, 3.447, 11.782], [4.71, 3.02, 7.341], [3.72, 2.948, 11.104], [2.091, 4.384, 9.477], [0.182, 9.459, 6.42], [2.316, 7.725, 6.122], [6.136, 0.165, 8.089], [9.752, 8.157, 6.082], [8.655, 4.036, 7.646], [6.038, 0.501, 6.529], [3.425, 8.248, 12.292], [9.465, 2.635, 5.652], [2.826, 6.987, 11.469], [4.958, 1.707, 6.403], [1.26, 6.576, 5.703], [10.224, 6.617, 6.268], [3.764, 9.748, 11.644], [1.224, 4.018, 11.745], [5.225, 2.737, 10.454], [8.687, 0.348, 12.482], [5.891, 5.716, 7.371], [1.317, 1.88, 8.671], [0.708, 3.971, 7.175], [6.064, 10.457, 9.748], [8.212, 6.784, 13.031], [0.189, 0.71, 8.83], [9.818, 6.382, 7.839], [4.16, 0.135, 12.928], [0.458, 9.828, 7.996], [9.933, 0.17, 5.704], [5.941, 1.316, 10.674], [9.016, 1.282, 6.42], [3.695, 5.169, 17.531], [6.062, 6.858, 6.197], [10.487, 0.266, 10.364], [9.345, 1.273, 8.041], [4.539, 5.926, 8.263], [2.443, -0.032, 11.006], [2.402, 7.455, 7.732], [6.712, 3.15, 13.274], [9.585, 5.311, 5.53], [0.99, 0.241, 11.648], [3.216, 7.468, 9.999], [4.741, 8.423, 7.784], [7.675, 7.107, 14.513], [0.77, 9.61, 14.448], [5.104, 2.772, 8.886], [7.831, 9.597, 11.941], [5.697, 9.625, 5.707], [1.774, 3.389, 8.24], [1.265, 6.714, 11.891], [5.662, 4.224, 6.771], [6.811, 9.695, 16.035], [3.788, 7.325, 8.539], [7.404, 9.749, 10.359], [4.77, 4.758, 22.809], [8.27, 10.011, 22.827], [6.52, 2.094, 21.712], [8.27, 0.979, 21.435], [1.42, 8.051, 17.533], [9.576, 10.068, 19.007], [6.521, 8.716, 23.196], [4.771, 3.505, 21.224], [8.273, 8.76, 21.242], [3.433, 7.406, 19.619], [7.233, 5.674, 12.376], [6.518, 5.906, 23.242], [6.516, 0.66, 23.248], [8.104, 1.854, 17.608], [5.656, 2.593, 17.836], [10.223, 6.409, 17.753], [4.631, 9.202, 19.22], [0.839, 6.34, 14.246], [6.194, 4.805, 19.428], [4.77, 0.978, 21.427], [6.701, 7.614, 16.143], [1.282, 3.338, 18.985], [4.769, 10.012, 22.824], [1.269, 0.979, 21.428], [1.27, 4.76, 22.815], [8.12, 8.672, 19.153], [4.772, 8.758, 21.241], [5.464, 10.144, 14.331], [8.268, 4.758, 22.813], [1.926, 4.659, 14.136], [3.02, 0.662, 23.245], [1.048, 0.509, 17.91], [4.462, 0.294, 17.545], [8.947, 4.81, 17.738], [3.021, 7.348, 21.722], [10.016, 3.466, 23.188], [10.586, 2.696, 16.92], [1.008, 5.204, 18.56], [4.858, 6.132, 18.801], [1.095, 9.288, 19.119], [10.023, 8.718, 23.198], [7.075, 4.164, 17.873], [10.182, 2.353, 19.593], [0.265, 8.144, 14.805], [8.27, 6.234, 21.429], [10.019, 2.097, 21.716], [2.625, 2.817, 17.172], [10.021, 7.349, 21.723], [3.022, 5.907, 23.242], [2.885, 10.006, 19.455], [9.973, 3.049, 14.226], [6.251, 5.893, 17.088], [4.706, 7.99, 17.523], [3.021, 3.467, 23.18], [1.265, 3.506, 21.23], [10.021, 0.662, 23.249], [3.02, 2.095, 21.711], [8.269, 3.506, 21.227], [2.962, 2.397, 19.629], [10.02, 5.907, 23.242], [1.271, 6.231, 21.428], [9.655, 5.948, 13.018], [1.27, 8.757, 21.241], [1.424, 1.317, 16.112], [1.27, 10.013, 22.823], [6.52, 7.349, 21.721], [6.518, 3.464, 23.182], [3.19, 4.352, 15.797], [10.007, 7.564, 19.484], [6.353, 7.604, 19.57], [4.771, 6.231, 21.424], [3.02, 8.719, 23.195], [8.354, 7.701, 17.382], [9.706, 1.25, 18.224], [10.331, 5.547, 15.773], [7.538, 3.712, 15.706], [9.46, 3.84, 15.927], [10.488, 0.39, 15.025], [3.473, 5.484, 11.562], [6.48, 0.781, 17.233], [2.611, 6.52, 15.367], [2.227, 9.807, 15.318], [10.378, 5.348, 11.358], [3.111, 8.18, 16.268], [9.28, 2.006, 12.807], [1.259, 3.059, 13.501], [4.961, 3.978, 15.101], [6.561, 9.484, 12.934], [2.446, 2.322, 14.715], [4.795, 8.403, 15.054], [8.504, 8.105, 12.124], [6.627, 10.091, 18.902], [3.966, 1.974, 18.204]]}, "run_times": ["melt and quench of 2 cells with the learned potential PET-MAD, 64 runs (165 atoms): 4,170 to 7,216 s each on 4 vCPUs (AMD EPYC).", "r²SCAN relaxation, 128 runs (165 atoms): 129 to 1,462 s each on 16 vCPUs (AMD EPYC, Intel Xeon).", "HSE06 single point, 4 runs (165 atoms): 573 to 1,313 s each on 16 vCPUs (AMD EPYC, Intel Xeon)."]}